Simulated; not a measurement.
{"formula": "IrAu3Zn4", "space_group": "P4/mmm", "property": "plasma frequency and Fermi velocity", "method": {"name": "r²SCAN", "program": "The DFT code and BoltzTraP2 26.3.1", "known_error": "In our tests on 28 metals, its plasma frequencies missed the measured ones by 13% in the median and were mostly too high, most of all in the magnets Fe and FeSn, at 1.7 and 2.6 times the measured."}, "notes": ["BoltzTraP2 interpolated the bands from 1024 irreducible k-points. The sums over the Fermi surface are at 300 K, without spin–orbit coupling. The plasma frequency is Drude's, unscreened. All electrons are taken to have one mean free path λ, which isn't calculated. Correlations that make electrons heavier are left out."], "values": {"plasma_frequency_eV": 6.61, "rms_fermi_velocity_1e5_m_per_s": 10.2, "resistivity_times_mean_free_path_1e-16_ohm_m2": 12.3, "lowest_plasma_frequency_eV": 5.6, "highest_plasma_frequency_eV": 7.06, "resistivity_times_mean_free_path_along_best_axis_1e-16_ohm_m2": 10.7, "resistivity_times_mean_free_path_along_worst_axis_1e-16_ohm_m2": 17.4}, "structure": {"cell": {"a": 3.089, "c": 12.617}, "sites": [["Ir", "1a", 0, 0, 0], ["Au", "1b", 0, 0, 0.5], ["Au", "2g", 0, 0, 0.2415], ["Zn", "2h", 0.5, 0.5, 0.1121], ["Zn", "2h", 0.5, 0.5, 0.3712]], "relaxed_in": "r²SCAN", "starting_structure": "a calculated one from the Alexandria database"}, "ground_state": {"method": "r²SCAN", "program": "dft", "energy_above_hull_meV_per_atom": 14, "magnetic_order": "none"}, "notes_on_the_results": {"notes": ["The plasma frequency is 7.06 eV in the ab plane and 5.60 along c, with a root mean square of 6.61. On their own k-mesh, these sums have 0.24 states per eV and atom at the Fermi level.", "The resistivity times λ is 10.7 × 10⁻¹⁶ Ω m² in the ab plane and 17.4 along c, with a harmonic mean of 12.3."]}, "run_times": {"this_property": ["r²SCAN single point with band energies, 2 runs (8 atoms, 392 k-points): 13 s (bands at 84 k-points) and 19 s (bands at 180 k-points) on 4 vCPUs (AMD EPYC).", "r²SCAN single point with band energies, 5 runs (8 atoms, 392 k-points): from 10 s (bands at 320 k-points) to 16 s (bands at 1,024 k-points) on 16 vCPUs (AMD EPYC), summing to 65 s.", "BoltzTraP2, band interpolation and Boltzmann transport, 4 runs (8 atoms, 6 bands): from 13 s (84 irreducible k-points) to 28 s (1,024 irreducible k-points) on 4 vCPUs (Intel Xeon), summing to 74 s.", "Together these used 24 vCPU-minutes."]}}